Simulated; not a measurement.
{"formula": "La2Ir4ZnGa3", "space_group": "P-4m2", "property": "orbital make-up of the electronic states", "method": {"name": "r²SCAN, with Löwdin's projections of the states", "program": "our DFT code", "known_error": "In our tests on 61 crystals, our DFT code and VASP agreed within 0.05 eV on a centre and 1 point on a share nine times in ten, but another choice of orbitals often changes a share by 10 to 60% of itself, and typically moves a centre by 0.1 eV, or by 0.3 for an early metal's d and 0.7 for a metal's p."}, "notes": ["Our DFT code projects the states on free atoms' orbitals, made orthogonal by Löwdin's method, and our own script averages over energy, so counts and shares are approximate.", "A shell's centre is the mean energy of the middle 80% of its filled states, over all its element's atoms, and its marks are the means around their 10% and 90% points. Its count includes its share of the bonds, so a formally empty shell has one too.", "In our tests against measurement (in arXiv:1505.05245 and arXiv:2007.11150), r²SCAN put the d states of Zn and Cd 1.6 to 3.2 eV too high.", "Energies are from the Fermi level, and states are counted down to −12 eV, or −17 for La 5d, Zn 3d, Ga 4s and Ga 4p. A shell may have gaps between its marks, so its centre is a mean and needn't be a level. Weight in a distant band can pull a mark far out, and the centre too.", "Densities of states are of both spins, and are converged to about 5%, except beside narrow peaks and in dips. Those at the Fermi level are averaged over about 0.1 eV, so beside a steep edge they take in its tail.", "The rest of the states lies in shells that aren't named, such as most elements' outer s, or in no orbital, as between the atoms. Most metals' empty p shells aren't projected on, so their neighbours' counts and shares take in part of that weight.", "The d shell of La is wide enough to take in part of the neighbours' states, so its weight in the filled states and at the Fermi level can be too high.", "The f shell of La is empty in the free atom, so its count is mixed in from other states, and its weight in the filled states and at the Fermi level depends much on the projection.", "These states are calculated without spin–orbit coupling, which would split Ir 5d."], "structure": {"cell": {"a": 4.292, "c": 10.227}, "sites": [["La", "2g", 0, 0.5, 0.2415], ["Ir", "1a", 0, 0, 0], ["Ir", "1b", 0.5, 0.5, 0], ["Ir", "2g", 0, 0.5, 0.6322], ["Zn", "1c", 0.5, 0.5, 0.5], ["Ga", "1d", 0, 0, 0.5], ["Ga", "2g", 0, 0.5, 0.8765]], "relaxed_in": "r²SCAN", "starting_structure": "a calculated one from the Alexandria database"}, "values": {"filled_shells": {"La 5d": {"electrons_per_atom": 2.0, "centre_eV": -2.98, "lower_mark_eV": -7.0, "upper_mark_eV": -0.6}, "La 4f": {"electrons_per_atom": 0.2, "centre_eV": -1.99, "lower_mark_eV": -4.5, "upper_mark_eV": -0.4}, "Ir 5d": {"electrons_per_atom": 8.1, "centre_eV": -2.49, "lower_mark_eV": -4.5, "upper_mark_eV": -1.2}, "Zn 3d": {"electrons_per_atom": 9.9, "centre_eV": -7.25, "lower_mark_eV": -7.4, "upper_mark_eV": -6.8}, "Ga 4s": {"electrons_per_atom": 1.2, "centre_eV": -7.13, "lower_mark_eV": -8.6, "upper_mark_eV": -2.7}, "Ga 4p": {"electrons_per_atom": 2.2, "centre_eV": -3.36, "lower_mark_eV": -6.4, "upper_mark_eV": -0.7}}, "states_at_the_fermi_level_per_eV_per_atom": 0.39, "mean_states_per_eV_per_atom_in_ranges_from_the_fermi_level": {"−1.5 to 0 eV": 0.56, "−0.3 to 0 eV": 0.43, "0 to 0.3 eV": 0.38, "0 to 1.5 eV": 0.54}, "shares_at_the_fermi_level_percent": {"Ir 5d": 34, "Ga 4p": 24, "La 5d": 22, "Ga 4s": 4, "La 4f": 3, "the rest": 13}, "states_at_the_fermi_level_per_eV_per_atom_of_its_element": {"La 5d": 0.43, "La 4f": 0.054, "Ir 5d": 0.34, "Zn 3d": 0.011, "Ga 4s": 0.058, "Ga 4p": 0.32}}, "ground_state": {"method": "r²SCAN", "program": "our DFT code", "energy_above_hull_meV_per_atom": 3, "magnetic_order": "none"}, "notes_on_the_results": {"notes": ["Within 1.5 eV of the Fermi level the density of states, per eV and atom and averaged over about 0.1 eV, is highest (1.07) at the lower end of that range. Within 1.5 eV of the Fermi level it is lowest (0.31) at −0.45 eV."]}, "run_times": {"this_property": ["Our DFT code, r²SCAN single point with density of states (10 atoms, 256 k-points, 1,575-point k-mesh for the density of states): 35 s on 16 vCPUs (AMD EPYC)."]}}